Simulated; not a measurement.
{"formula": "AgGaP2Se6", "space_group": "P-31c", "property": "band gap under pressure", "method": {"name": "r²SCAN+rVV10, from cells of slightly less and more volume with the shape and atoms relaxed, at 0 K", "program": "dft", "known_error": "In our tests of r²SCAN on nine mostly stiff crystals without moments, the gap's dE/d ln V was on average 1.0 eV from the measured one and its dE/dP 7 meV per GPa, though a soft crystal's error per GPa can be many times that."}, "notes": ["Its molecules, chains or layers are only weakly bound to one another, so the modulus, and any slope per GPa, is rough.", "The remaining notes are on the crystal's structure and ground state.", "A real form can lie above another if it is made at high pressure or temperature. DFT can also misrank two forms, as r²SCAN puts rutile above anatase, and hcp Co above bcc.", "r²SCAN+rVV10 puts Cu's and Ag's filled d levels too high, so such a compound's gap is typically 0.6 to 1.1 eV too narrow, and can close."], "caution": "Some of these results are doubtful; see the notes after them.", "values": {"gap_slope_with_pressure_meV_per_GPa": -34.4, "gap_slope_with_log_volume_eV": 0.87, "least_direct_gap_slope_with_log_volume_eV": 1.04, "hydrostatic_bulk_modulus_GPa": 25.3}, "structure": {"cell": {"a": 6.372, "c": 13.404}, "sites": [["Ag", "2c", "1/3", "2/3", 0.25], ["Ga", "2a", 0, 0, 0.25], ["P", "4f", "1/3", "2/3", 0.6665], ["Se", "12i", 0.0171, 0.32, 0.6222]], "relaxed_in": "r²SCAN+rVV10", "starting_structure": "a measured one from the Crystallography Open Database"}, "ground_state": {"method": "r²SCAN+rVV10", "program": "dft", "energy_above_hull_meV_per_atom": 6, "band_gap_eV": 0.79, "magnetic_order": "none"}, "notes_on_the_results": {"notes": ["With 2% less and more volume (steps of 0.02 in ln V), and the shape and atoms relaxed, the pressure changes by +0.55 and −0.46 GPa, which is a bulk modulus of 25.3 GPa. Each 1% of volume changes a by 0.14% and c by 0.72%.", "The r²SCAN+rVV10 gap changes by −18 meV when squeezed and by +17 meV when stretched, so dE/d ln V is 0.87 eV and dE/dP is −34.4 meV per GPa.", "The least direct gap changes by −21 meV when squeezed and by +20 meV when stretched, so its dE/d ln V is 1.04 eV and its dE/dP is −41.0 meV per GPa.", "A slope of under 1 eV in the volume is within the method's error, so even its sign is unsure.", "The remaining notes are on the crystal's structure and ground state.", "The crystal lies 6 meV per atom above another structure of this formula, a measured one (COD 1509346) in space group Pbca."]}, "run_times": {"this_property": ["r²SCAN+rVV10 relaxation in a fixed cell, 5 runs (20 atoms, 108 k-points): from 7 s (1 step) to 29 s (5 steps) on 16 vCPUs (AMD EPYC), summing to 94 s.", "r²SCAN+rVV10 single point with band energies, 3 runs (20 atoms, 75 k-points, bands at 18 k-points): 10 to 13 s each on 16 vCPUs (AMD EPYC), summing to 34 s.", "Together these used 34 vCPU-minutes."]}}